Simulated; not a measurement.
{"formula": "MnInGaF6", "space_group": "P312", "property": "relaxed structure and formation energy", "method": {"name": "r²SCAN+U (U = 1.7 eV on Mn)", "program": "dft", "known_error": "On oxides and halides with a U in our tests, it missed measured formation enthalpies by 0.03 eV per atom and volumes by 1% on average. Its competing phases and elements may have used any of our builds. Put on one zero, their energies agreed within 0.13 meV per atom in nine of ten, but about one magnetic run in fifty ended in another state."}, "notes": ["A learned potential took the relaxation's first steps, and DFT finished it. No distortion of lower symmetry was looked for, except any that an order of spins or orbitals brings, so the crystal may be unstable against one.", "The hull is built from a list of measured and predicted phases of these elements, in the same method. Most of those were relaxed by a learned potential and then loosely by DFT, which in a few left the potential's cell as it was.", "The energies of the metals with a U, and of O₂, F₂ and Cl₂, each have a shift that is fitted to measured formation enthalpies.", "In our tests on fluorides of Cr and Co, the method favoured the metal's higher valence by about 0.2 eV per metal atom, which bears on the energy above the hull.", "Our list of phases has no other structure of this formula, so none was compared.", "In our tests on five chlorides and bromides, the gap in r²SCAN with a U was up to 1.5 eV too narrow. We have tested no fluoride, whose gap may be several eV too narrow.", "r²SCAN+U can choose the wrong magnetic order, or give one to a crystal that really has none."], "caution": "Some of these results are doubtful; see the notes after them.", "structure": {"cell": {"a": 5.434, "c": 5.819}, "sites": [["Mn", "1a", 0, 0, 0], ["In", "1d", "1/3", "2/3", 0.5], ["Ga", "1e", "2/3", "1/3", 0], ["F", "6l", 0.3639, 0.0594, 0.8158]], "relaxed_in": "r²SCAN+U (U = 1.7 eV on Mn)", "before_relaxation": {"source": "a calculated one from the Alexandria database", "space_group": "P312", "cell": {"a": 5.526, "c": 5.857}, "sites": [["Mn", "1a", 0, 0, 0], ["In", "1d", "1/3", "2/3", 0.5], ["Ga", "1e", "2/3", "1/3", 0], ["F", "6l", 0.3625, 0.0604, 0.8139]]}}, "values": {"formation_energy_eV_per_atom": -2.669, "energy_above_hull_meV_per_atom": 32, "band_gap_eV": 3.48, "gap_is_direct": false, "least_direct_gap_eV": 3.93, "density_g_per_cm3": 3.94, "volume_Å3_per_atom": 16.53, "magnetic_order": "ferromagnetic", "kind_of_order_is_decided_in_this_method": false, "net_moment_μB_per_formula_unit": 5.0, "dimensions_of_bonding": 3, "is_polar": false, "nearest_neighbours_Å": {"Ga–F": 1.9, "Mn–F": 2.13, "In–F": 2.76}, "neighbours": {"Mn": "6 F at 2.13 Å [MnF₆ octahedron, angles 73 to 97°]", "In": "6 F at 2.76 Å [InF₆ octahedron, angles 80 to 104°]", "Ga": "6 F at 1.90 Å [GaF₆ octahedron, angles 83 to 95°]", "F": "1 Ga at 1.90 Å, 1 Mn at 2.13 Å (Ga–F–Mn 102°) and 1 In at 2.76 Å"}, "shortest_distances_of_other_pairs_Å": {"Mn–Ga": 3.14}, "lowest_mixture_of_other_formulas": [{"formula": "InGaF4", "space_group": "C2/c", "share_of_atoms": 0.667, "formation_energy_eV_per_atom": -2.575, "structure_is_from": "OQMD"}, {"formula": "MnF2", "space_group": "P4_2/mnm", "share_of_atoms": 0.333, "formation_energy_eV_per_atom": -2.953, "structure_is_from": "the Materials Project"}], "energy_above_that_mixture_meV_per_atom": 32}, "notes_on_the_results": {"notes": ["The lowest orders that were compared lie within 1 meV per magnetic atom of each other, so in this method the crystal would order only below about 10 K, if at all, unless other pairs of spins couple more strongly.", "Through its 6 F, Mn shares edges with 3 Ga, and corners with 6 In. Through its 6 F, In shares corners with 6 Mn and 6 Ga. Through its 6 F, Ga shares edges with 3 Mn, and corners with 6 In.", "The formation energy is relative to Mn's fitted energy, tetragonal In, α-Ga and F₂'s fitted energy.", "The magnetic order is undecided, since the lowest states are too close to rank with confidence.", "The gap depends on the order: in r²SCAN+U and on the same k-points, another state, with opposed spins and no net moment, has a gap that is 0.21 eV wider.", "Occupations of the d shells' natural orbitals, out of 1 for each spin, with U = 1.7 eV on Mn: Mn, majority 1.00 × 3, 0.99 × 2 and minority 0.07 × 2, 0.02 × 3.", "The band gap is indirect, from a point near k = (0.33, 0.33, 0.25) to A. Both edges of the gap belong to the majority spin. The least direct gap within one spin lies at a point near k = (0.06, 0.01, 0.5). Here k is in the reciprocal axes of the conventional cell."]}, "run_times": {"relaxation_and_ground_state": ["The learned potential PET-OMat, first guess at the structure, which DFT may not use (9 atoms): 11 s on 4 vCPUs (AMD EPYC).", "r²SCAN+U single point, 5 runs (spin-polarised): from 9 s (9 atoms, 81 k-points) to 18 s (18 atoms, 32 k-points, light settings) on 4 vCPUs (AMD EPYC), summing to 60 s.", "r²SCAN+U relaxation (9 atoms, 81 k-points, spin-polarised, 8 steps): 23 s on 4 vCPUs (AMD EPYC).", "r²SCAN+U relaxation, 3 runs (spin-polarised, 2 steps): from 9 s (9 atoms, 392 k-points) to 16 s (18 atoms, 196 k-points) on 16 vCPUs (AMD EPYC), summing to 40 s.", "r²SCAN+U single point with band energies, 3 runs (9 atoms, 392 k-points, spin-polarised): from 11 s (bands at 42 k-points) to 16 s (bands at 67 k-points) on 16 vCPUs (AMD EPYC), summing to 40 s.", "r²SCAN+U single point with band energies (9 atoms, 392 k-points, bands at 21 k-points, spin-polarised): 31 s on 4 vCPUs (AMD EPYC).", "Together these used 30 vCPU-minutes."]}}